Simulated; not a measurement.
{"formula": "Sr2IrAuAl4", "space_group": "Amm2", "property": "Bader charges", "method": {"name": "r²SCAN, with Bader's analysis of the density", "program": "our DFT code", "known_error": "In our tests on over 100 crystals, our DFT code's and VASP's mean charges of an element differed by 0.01 e in the median, and by about 0.3 e at most, in perchlorates, where our DFT code's match a calculation with all the electrons."}, "notes": ["Sites are numbered by element in the order of the structure's list, and are given only where an element's atoms differ by 0.05 e or more.", "A Bader charge is not an oxidation state: in a salt it's usually smaller, and in an alloy it also counts how the atoms share the space.", "Our own script averages the atoms' charges, and gives any maximum of the density on a bond between two like atoms of a non-metal or metalloid to those atoms.", "Electrons between the atoms, as in an electride, count as an atom's unless the density has a maximum there.", "The values leave out spin–orbit coupling."], "values": {"mean_charges_e": {"Sr": 1.35, "Ir": -4.28, "Au": -3.2, "Al": 1.19}, "charges_of_unlike_sites_e": {"Al1": 1.29, "Al2": 1.1}, "mean_basin_volumes_Å3": {"Sr": 20.4, "Ir": 41.5, "Au": 37.7, "Al": 15.3}}, "structure": {"cell": {"a": 7.4, "b": 4.238, "c": 11.562}, "sites": [["Sr", "2a", 0, 0, 0], ["Sr", "2b", 0.5, 0, 0.0981], ["Ir", "2a", 0, 0, 0.2667], ["Au", "2b", 0.5, 0, 0.825], ["Al", "4c", 0.1803, 0, 0.7282], ["Al", "4c", 0.301, 0, 0.3686]], "relaxed_in": "r²SCAN", "starting_structure": "a calculated one from the Open Quantum Materials Database"}, "ground_state": {"method": "r²SCAN", "program": "our DFT code", "energy_above_hull_meV_per_atom": 32, "magnetic_order": "none"}, "run_times": {"this_property": ["Our DFT code, r²SCAN single point with Bader charges (8 atoms, 540 k-points): 31 s on 4 vCPUs (AMD EPYC)."]}}